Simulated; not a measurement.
{"series": "on Si(100)-(2×1), with one H on each dimer atom: M(OMe)₄ binds at Si–H and loses OMe as MeOH", "what_changes": "the central atom M", "about": "These values are gathered from the members' own records, and the series may have further members that aren't given here. A pair of members is compared in the methods that have both. The methods disagree on it if two put it in opposite orders, each by more than any stated margin, and it's otherwise too close to tell if one is within that margin. Signs are counted likewise. A percentage is null where the mean size is within the margin. Agreement between methods doesn't show that they're right.", "quantities": [{"quantity": "the barrier from the lowest earlier minimum on the surface to the saddle, in eV", "methods_and_checks": ["Plane-wave PAW DFT on slabs in VASP 6.6.1, with no zero-point terms. A learned potential proposed the structures, r²SCAN+rVV10 converged them, and any other method is a single point on those. This sort of step hasn't been checked against measurements. Where 17 of our saddles' energies from the gas were set against experiments, mostly for small molecules on silicon and metals, r²SCAN+rVV10 was off by 0.38 eV on average (70% of their mean size), and too low in 16. On the same structures the error was 0.30 eV (55%) in rev-vdW-DF2, 0.28 eV (51%) in RPBE. These checks, and any counts of repeated searches, are from calculations in our DFT code, another code. On our DFT code's structures for 81 cases, VASP's barriers and energies differed from that code's by a mean 0.016 eV in r²SCAN+rVV10 (1.4% of their mean size), by 0.009 eV or less in HSE06-D3(BJ) and RPBE (under 1%), and by 0.031 eV in rev-vdW-DF2 (3%). In the 38 quickest of 64 cases that were repeated whole, r²SCAN+rVV10's values differed by a median 0.013 eV (1%). But three of those searches ended with another path or site, and had values up to fourfold, or 1.5 eV, apart. RPBE has no dispersion term, so can put a state that dispersion binds, as it does a large adsorbed molecule, far too high. The methods' agreement is therefore also counted without it. A value “on a cluster” is a hybrid's on the slab, corrected to the named method on a cluster that is cut from it, and so isn't independent of that hybrid's."], "members": [{"member": "Ge", "r²SCAN+rVV10": 1.45, "HSE06-D3(BJ)": 1.55, "rev-vdW-DF2": 1.33, "RPBE": 1.57, "ωB97M-V on a cluster": 1.76}, {"member": "Si", "r²SCAN+rVV10": 2.04, "HSE06-D3(BJ)": 1.97, "rev-vdW-DF2": 1.92, "RPBE": 2.38, "ωB97M-V on a cluster": 2.18}, {"member": "Ti (monomer)", "r²SCAN+rVV10": 1.21, "HSE06-D3(BJ)": 1.12, "rev-vdW-DF2": 1.15, "RPBE": 1.25, "ωB97M-V on a cluster": 1.35}, {"member": "Zr (monomer)", "r²SCAN+rVV10": 1.07, "HSE06-D3(BJ)": 1.1, "rev-vdW-DF2": 1.04, "RPBE": 1.08, "ωB97M-V on a cluster": 1.31}], "agreement": {"margin": 0.03, "all methods but RPBE and ωB97M-V on a cluster": {"on_each_member's_sign": {"agree": 4, "disagree": 0}, "on_each_pair's_order": {"agree": 5, "disagree": 0, "too_close_to_tell": 1}}, "all methods": {"on_each_member's_sign": {"agree": 4, "disagree": 0}, "on_each_pair's_order": {"agree": 5, "disagree": 0, "too_close_to_tell": 1}}, "HSE06-D3(BJ) against r²SCAN+rVV10": {"on_each_member's_sign": {"agree": 4, "disagree": 0}, "on_each_pair's_order": {"agree": 5, "disagree": 0, "too_close_to_tell": 1}, "mean_difference": -0.0075, "mean_absolute_difference_as_percent_of_the_mean_size": 5.0, "mean_absolute_difference_in_changes_between_members_as_percent_of_their_mean_size": 21.3}, "rev-vdW-DF2 against r²SCAN+rVV10": {"on_each_member's_sign": {"agree": 4, "disagree": 0}, "on_each_pair's_order": {"agree": 6, "disagree": 0}, "mean_difference": -0.0825, "mean_absolute_difference_as_percent_of_the_mean_size": 5.7, "mean_absolute_difference_in_changes_between_members_as_percent_of_their_mean_size": 10.5}, "RPBE against r²SCAN+rVV10": {"on_each_member's_sign": {"agree": 4, "disagree": 0}, "on_each_pair's_order": {"agree": 6, "disagree": 0}, "mean_difference": 0.128, "mean_absolute_difference_as_percent_of_the_mean_size": 8.8, "mean_absolute_difference_in_changes_between_members_as_percent_of_their_mean_size": 34.0}, "ωB97M-V on a cluster against r²SCAN+rVV10": {"on_each_member's_sign": {"agree": 4, "disagree": 0}, "on_each_pair's_order": {"agree": 6, "disagree": 0}, "mean_difference": 0.208, "mean_absolute_difference_as_percent_of_the_mean_size": 14.4, "mean_absolute_difference_in_changes_between_members_as_percent_of_their_mean_size": 19.4}}}, {"quantity": "the largest rise on the whole way from the reactants to the products, any desorption included, in eV", "methods_and_checks": ["Plane-wave PAW DFT on slabs in VASP 6.6.1, with no zero-point terms. A learned potential proposed the structures, r²SCAN+rVV10 converged them, and any other method is a single point on those. This sort of step hasn't been checked against measurements. Where 17 of our saddles' energies from the gas were set against experiments, mostly for small molecules on silicon and metals, r²SCAN+rVV10 was off by 0.38 eV on average (70% of their mean size), and too low in 16. On the same structures the error was 0.30 eV (55%) in rev-vdW-DF2, 0.28 eV (51%) in RPBE. These checks, and any counts of repeated searches, are from calculations in our DFT code, another code. On our DFT code's structures for 81 cases, VASP's barriers and energies differed from that code's by a mean 0.016 eV in r²SCAN+rVV10 (1.4% of their mean size), by 0.009 eV or less in HSE06-D3(BJ) and RPBE (under 1%), and by 0.031 eV in rev-vdW-DF2 (3%). In the 38 quickest of 64 cases that were repeated whole, r²SCAN+rVV10's values differed by a median 0.013 eV (1%). But three of those searches ended with another path or site, and had values up to fourfold, or 1.5 eV, apart. RPBE has no dispersion term, so can put a state that dispersion binds, as it does a large adsorbed molecule, far too high. The methods' agreement is therefore also counted without it. A value “on a cluster” is a hybrid's on the slab, corrected to the named method on a cluster that is cut from it, and so isn't independent of that hybrid's."], "members": [{"member": "Ge", "r²SCAN+rVV10": 1.45, "HSE06-D3(BJ)": 1.55, "rev-vdW-DF2": 1.33, "RPBE": 2.03, "ωB97M-V on a cluster": 1.76}, {"member": "Si", "r²SCAN+rVV10": 2.04, "HSE06-D3(BJ)": 1.97, "rev-vdW-DF2": 1.92, "RPBE": 2.69, "ωB97M-V on a cluster": 2.18}, {"member": "Ti (monomer)", "r²SCAN+rVV10": 1.21, "HSE06-D3(BJ)": 1.12, "rev-vdW-DF2": 1.15, "RPBE": 1.75, "ωB97M-V on a cluster": 1.35}, {"member": "Zr (monomer)", "r²SCAN+rVV10": 1.29, "HSE06-D3(BJ)": 1.11, "rev-vdW-DF2": 1.21, "RPBE": 1.61, "ωB97M-V on a cluster": 1.31}], "agreement": {"margin": 0.03, "all methods but RPBE and ωB97M-V on a cluster": {"on_each_member's_sign": {"agree": 4, "disagree": 0}, "on_each_pair's_order": {"agree": 5, "disagree": 0, "too_close_to_tell": 1}}, "all methods": {"on_each_member's_sign": {"agree": 4, "disagree": 0}, "on_each_pair's_order": {"agree": 5, "disagree": 1}}, "HSE06-D3(BJ) against r²SCAN+rVV10": {"on_each_member's_sign": {"agree": 4, "disagree": 0}, "on_each_pair's_order": {"agree": 5, "disagree": 0, "too_close_to_tell": 1}, "mean_difference": -0.06, "mean_absolute_difference_as_percent_of_the_mean_size": 7.3, "mean_absolute_difference_in_changes_between_members_as_percent_of_their_mean_size": 32.5}, "rev-vdW-DF2 against r²SCAN+rVV10": {"on_each_member's_sign": {"agree": 4, "disagree": 0}, "on_each_pair's_order": {"agree": 6, "disagree": 0}, "mean_difference": -0.095, "mean_absolute_difference_as_percent_of_the_mean_size": 6.3, "mean_absolute_difference_in_changes_between_members_as_percent_of_their_mean_size": 8.3}, "RPBE against r²SCAN+rVV10": {"on_each_member's_sign": {"agree": 4, "disagree": 0}, "on_each_pair's_order": {"agree": 5, "disagree": 1}, "mean_difference": 0.522, "mean_absolute_difference_as_percent_of_the_mean_size": 34.9, "mean_absolute_difference_in_changes_between_members_as_percent_of_their_mean_size": 38.9}, "ωB97M-V on a cluster against r²SCAN+rVV10": {"on_each_member's_sign": {"agree": 4, "disagree": 0}, "on_each_pair's_order": {"agree": 5, "disagree": 1}, "mean_difference": 0.153, "mean_absolute_difference_as_percent_of_the_mean_size": 10.2, "mean_absolute_difference_in_changes_between_members_as_percent_of_their_mean_size": 32.8}}}, {"quantity": "the saddle's energy from the gas, in eV", "methods_and_checks": ["Plane-wave PAW DFT on slabs in VASP 6.6.1, with no zero-point terms. A learned potential proposed the structures, r²SCAN+rVV10 converged them, and any other method is a single point on those. This sort of step hasn't been checked against measurements. Where 17 of our saddles' energies from the gas were set against experiments, mostly for small molecules on silicon and metals, r²SCAN+rVV10 was off by 0.38 eV on average (70% of their mean size), and too low in 16. On the same structures the error was 0.30 eV (55%) in rev-vdW-DF2, 0.28 eV (51%) in RPBE. These checks, and any counts of repeated searches, are from calculations in our DFT code, another code. On our DFT code's structures for 81 cases, VASP's barriers and energies differed from that code's by a mean 0.016 eV in r²SCAN+rVV10 (1.4% of their mean size), by 0.009 eV or less in HSE06-D3(BJ) and RPBE (under 1%), and by 0.031 eV in rev-vdW-DF2 (3%). In the 38 quickest of 64 cases that were repeated whole, r²SCAN+rVV10's values differed by a median 0.013 eV (1%). But three of those searches ended with another path or site, and had values up to fourfold, or 1.5 eV, apart. RPBE has no dispersion term, so can put a state that dispersion binds, as it does a large adsorbed molecule, far too high. The methods' agreement is therefore also counted without it. A value “on a cluster” is a hybrid's on the slab, corrected to the named method on a cluster that is cut from it, and so isn't independent of that hybrid's."], "members": [{"member": "Ge", "r²SCAN+rVV10": 0.98, "HSE06-D3(BJ)": 1.03, "rev-vdW-DF2": 0.88, "RPBE": 2.03, "ωB97M-V on a cluster": 1.23}, {"member": "Si", "r²SCAN+rVV10": 1.63, "HSE06-D3(BJ)": 1.45, "rev-vdW-DF2": 1.49, "RPBE": 2.69, "ωB97M-V on a cluster": 1.69}, {"member": "Ti (monomer)", "r²SCAN+rVV10": 0.66, "HSE06-D3(BJ)": 0.49, "rev-vdW-DF2": 0.63, "RPBE": 1.75, "ωB97M-V on a cluster": 0.74}, {"member": "Zr (monomer)", "r²SCAN+rVV10": 0.57, "HSE06-D3(BJ)": 0.5, "rev-vdW-DF2": 0.56, "RPBE": 1.61, "ωB97M-V on a cluster": 0.74}], "agreement": {"margin": 0.03, "all methods but RPBE and ωB97M-V on a cluster": {"on_each_member's_sign": {"agree": 4, "disagree": 0}, "on_each_pair's_order": {"agree": 5, "disagree": 0, "too_close_to_tell": 1}}, "all methods": {"on_each_member's_sign": {"agree": 4, "disagree": 0}, "on_each_pair's_order": {"agree": 5, "disagree": 0, "too_close_to_tell": 1}}, "HSE06-D3(BJ) against r²SCAN+rVV10": {"on_each_member's_sign": {"agree": 4, "disagree": 0}, "on_each_pair's_order": {"agree": 5, "disagree": 0, "too_close_to_tell": 1}, "mean_difference": -0.0925, "mean_absolute_difference_as_percent_of_the_mean_size": 12.2, "mean_absolute_difference_in_changes_between_members_as_percent_of_their_mean_size": 22.6}, "rev-vdW-DF2 against r²SCAN+rVV10": {"on_each_member's_sign": {"agree": 4, "disagree": 0}, "on_each_pair's_order": {"agree": 6, "disagree": 0}, "mean_difference": -0.07, "mean_absolute_difference_as_percent_of_the_mean_size": 7.3, "mean_absolute_difference_in_changes_between_members_as_percent_of_their_mean_size": 13.1}, "RPBE against r²SCAN+rVV10": {"on_each_member's_sign": {"agree": 4, "disagree": 0}, "on_each_pair's_order": {"agree": 6, "disagree": 0}, "mean_difference": 1.06, "mean_absolute_difference_as_percent_of_the_mean_size": 110.4, "mean_absolute_difference_in_changes_between_members_as_percent_of_their_mean_size": 4.6}, "ωB97M-V on a cluster against r²SCAN+rVV10": {"on_each_member's_sign": {"agree": 4, "disagree": 0}, "on_each_pair's_order": {"agree": 5, "disagree": 0, "too_close_to_tell": 1}, "mean_difference": 0.14, "mean_absolute_difference_as_percent_of_the_mean_size": 14.6, "mean_absolute_difference_in_changes_between_members_as_percent_of_their_mean_size": 18.9}}}, {"quantity": "the adsorption energy, in eV", "methods_and_checks": ["Plane-wave PAW DFT on slabs in VASP 6.6.1, with no zero-point terms. A learned potential proposed the structures, r²SCAN+rVV10 converged them, and any other method is a single point on those. This sort of step hasn't been checked against measurements. Where 17 of our saddles' energies from the gas were set against experiments, mostly for small molecules on silicon and metals, r²SCAN+rVV10 was off by 0.38 eV on average (70% of their mean size), and too low in 16. On the same structures the error was 0.30 eV (55%) in rev-vdW-DF2, 0.28 eV (51%) in RPBE. These checks, and any counts of repeated searches, are from calculations in our DFT code, another code. On our DFT code's structures for 81 cases, VASP's barriers and energies differed from that code's by a mean 0.016 eV in r²SCAN+rVV10 (1.4% of their mean size), by 0.009 eV or less in HSE06-D3(BJ) and RPBE (under 1%), and by 0.031 eV in rev-vdW-DF2 (3%). In the 38 quickest of 64 cases that were repeated whole, r²SCAN+rVV10's values differed by a median 0.013 eV (1%). But three of those searches ended with another path or site, and had values up to fourfold, or 1.5 eV, apart. RPBE has no dispersion term, so can put a state that dispersion binds, as it does a large adsorbed molecule, far too high. The methods' agreement is therefore also counted without it. A value “on a cluster” is a hybrid's on the slab, corrected to the named method on a cluster that is cut from it, and so isn't independent of that hybrid's."], "members": [{"member": "Ge", "r²SCAN+rVV10": -0.47, "HSE06-D3(BJ)": -0.53, "rev-vdW-DF2": -0.45, "RPBE": 0.45, "ωB97M-V on a cluster": -0.53}, {"member": "Si", "r²SCAN+rVV10": -0.42, "HSE06-D3(BJ)": -0.52, "rev-vdW-DF2": -0.44, "RPBE": 0.31, "ωB97M-V on a cluster": -0.49}, {"member": "Ti (monomer)", "r²SCAN+rVV10": -0.55, "HSE06-D3(BJ)": -0.63, "rev-vdW-DF2": -0.51, "RPBE": 0.5, "ωB97M-V on a cluster": -0.62}, {"member": "Zr (monomer)", "r²SCAN+rVV10": -0.51, "HSE06-D3(BJ)": -0.6, "rev-vdW-DF2": -0.48, "RPBE": 0.53, "ωB97M-V on a cluster": -0.57}], "agreement": {"margin": 0.03, "all methods but RPBE and ωB97M-V on a cluster": {"on_each_member's_sign": {"agree": 4, "disagree": 0}, "on_each_pair's_order": {"agree": 3, "disagree": 0, "too_close_to_tell": 3}}, "all methods": {"on_each_member's_sign": {"agree": 0, "disagree": 4}, "on_each_pair's_order": {"agree": 0, "disagree": 5, "too_close_to_tell": 1}}, "HSE06-D3(BJ) against r²SCAN+rVV10": {"on_each_member's_sign": {"agree": 4, "disagree": 0}, "on_each_pair's_order": {"agree": 4, "disagree": 0, "too_close_to_tell": 2}, "mean_difference": -0.0825, "mean_absolute_difference_as_percent_of_the_mean_size": 16.9, "mean_absolute_difference_in_changes_between_members_as_percent_of_their_mean_size": 30.2}, "rev-vdW-DF2 against r²SCAN+rVV10": {"on_each_member's_sign": {"agree": 4, "disagree": 0}, "on_each_pair's_order": {"agree": 3, "disagree": 0, "too_close_to_tell": 3}, "mean_difference": 0.0175, "mean_absolute_difference_as_percent_of_the_mean_size": 5.6, "mean_absolute_difference_in_changes_between_members_as_percent_of_their_mean_size": 44.2}, "RPBE against r²SCAN+rVV10": {"on_each_member's_sign": {"agree": 0, "disagree": 4}, "on_each_pair's_order": {"agree": 0, "disagree": 5, "too_close_to_tell": 1}, "mean_difference": 0.935, "mean_absolute_difference_as_percent_of_the_mean_size": 191.8, "mean_absolute_difference_in_changes_between_members_as_percent_of_their_mean_size": 251.2}, "ωB97M-V on a cluster against r²SCAN+rVV10": {"on_each_member's_sign": {"agree": 4, "disagree": 0}, "on_each_pair's_order": {"agree": 6, "disagree": 0}, "mean_difference": -0.065, "mean_absolute_difference_as_percent_of_the_mean_size": 13.3, "mean_absolute_difference_in_changes_between_members_as_percent_of_their_mean_size": 9.3}}}, {"quantity": "the reaction energy, in eV", "methods_and_checks": ["Plane-wave PAW DFT on slabs in VASP 6.6.1, with no zero-point terms. A learned potential proposed the structures, r²SCAN+rVV10 converged them, and any other method is a single point on those. This sort of step hasn't been checked against measurements. Where 17 of our saddles' energies from the gas were set against experiments, mostly for small molecules on silicon and metals, r²SCAN+rVV10 was off by 0.38 eV on average (70% of their mean size), and too low in 16. On the same structures the error was 0.30 eV (55%) in rev-vdW-DF2, 0.28 eV (51%) in RPBE. These checks, and any counts of repeated searches, are from calculations in our DFT code, another code. On our DFT code's structures for 81 cases, VASP's barriers and energies differed from that code's by a mean 0.016 eV in r²SCAN+rVV10 (1.4% of their mean size), by 0.009 eV or less in HSE06-D3(BJ) and RPBE (under 1%), and by 0.031 eV in rev-vdW-DF2 (3%). In the 38 quickest of 64 cases that were repeated whole, r²SCAN+rVV10's values differed by a median 0.013 eV (1%). But three of those searches ended with another path or site, and had values up to fourfold, or 1.5 eV, apart. RPBE has no dispersion term, so can put a state that dispersion binds, as it does a large adsorbed molecule, far too high. The methods' agreement is therefore also counted without it. A value “on a cluster” is a hybrid's on the slab, corrected to the named method on a cluster that is cut from it, and so isn't independent of that hybrid's."], "members": [{"member": "Ge", "note": "In RPBE another of its products lies lower.", "r²SCAN+rVV10": -0.44, "HSE06-D3(BJ)": -0.65, "rev-vdW-DF2": -0.54, "RPBE": 0.15}, {"member": "Si", "r²SCAN+rVV10": 0.74, "HSE06-D3(BJ)": 0.46, "rev-vdW-DF2": 0.58, "RPBE": 1.27, "ωB97M-V on a cluster": 0.71}, {"member": "Ti (monomer)", "r²SCAN+rVV10": 0.65, "HSE06-D3(BJ)": 0.33, "rev-vdW-DF2": 0.59, "RPBE": 1.2, "ωB97M-V on a cluster": 0.48}, {"member": "Zr (monomer)", "r²SCAN+rVV10": 0.79, "HSE06-D3(BJ)": 0.5, "rev-vdW-DF2": 0.72, "RPBE": 1.17, "ωB97M-V on a cluster": 0.71}], "agreement": {"margin": 0.03, "all methods but RPBE and ωB97M-V on a cluster": {"on_each_member's_sign": {"agree": 4, "disagree": 0}, "on_each_pair's_order": {"agree": 5, "disagree": 0, "too_close_to_tell": 1}}, "all methods": {"on_each_member's_sign": {"agree": 3, "disagree": 1}, "on_each_pair's_order": {"agree": 3, "disagree": 1, "too_close_to_tell": 2}}, "HSE06-D3(BJ) against r²SCAN+rVV10": {"on_each_member's_sign": {"agree": 4, "disagree": 0}, "on_each_pair's_order": {"agree": 6, "disagree": 0}, "mean_difference": -0.275, "mean_absolute_difference_as_percent_of_the_mean_size": 42.0, "mean_absolute_difference_in_changes_between_members_as_percent_of_their_mean_size": 9.0}, "rev-vdW-DF2 against r²SCAN+rVV10": {"on_each_member's_sign": {"agree": 4, "disagree": 0}, "on_each_pair's_order": {"agree": 5, "disagree": 0, "too_close_to_tell": 1}, "mean_difference": -0.0975, "mean_absolute_difference_as_percent_of_the_mean_size": 14.9, "mean_absolute_difference_in_changes_between_members_as_percent_of_their_mean_size": 8.7}, "RPBE against r²SCAN+rVV10": {"on_each_member's_sign": {"agree": 3, "disagree": 1}, "on_each_pair's_order": {"agree": 4, "disagree": 1, "too_close_to_tell": 1}, "mean_difference": 0.512, "mean_absolute_difference_as_percent_of_the_mean_size": 78.2, "mean_absolute_difference_in_changes_between_members_as_percent_of_their_mean_size": 17.2}, "ωB97M-V on a cluster against r²SCAN+rVV10": {"on_each_member's_sign": {"agree": 3, "disagree": 0}, "on_each_pair's_order": {"agree": 2, "disagree": 0, "too_close_to_tell": 1}, "mean_difference": -0.0933, "mean_absolute_difference_as_percent_of_the_mean_size": 12.8, "mean_absolute_difference_in_changes_between_members_as_percent_of_their_mean_size": 100.0}}}]}